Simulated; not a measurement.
{"film": "amorphous InGaZnO₄ (cooled at 270 K/ps)", "defect": "one H in an oxygen vacancy", "method": "Plane-wave PAW DFT in VASP 6.6.1, with the potentials In_d, Ga_d_GW, Zn, O and H, at 450 eV, in a periodic amorphous cell of about 72 metal atoms, made self-consistent at the one k-point (¼, ¼, ¼). Each run begins with a rough one in PBEsol, which in a charged cell gives a BRMIX warning, as it starts from neutral atoms. Every run is a single point at a structure that r²SCAN relaxed in our DFT code, in a cell that a learned potential had quenched. A defect's structure is a minimum from a search about one site. It needn't be the lowest there, nor its charge the stable one. The cell has one defect for about 100 O, and a uniform background cancels any charge. Its O are matched to the perfect film's by the least movement, which also names any vacant site, and a distance from the defect is from the nearest of that site and its H. r²SCAN and LAK are meta-GGAs, and HSE06 is a screened hybrid. A quadrupole coupling, as NMR sees it, is C_Q = eQV_zz/h, where V_zz is the largest principal value in size of the electric field gradient at the nucleus, with the atoms at rest and no spin. η is that tensor's asymmetry, from 0 to 1, and near 1 the sign of C_Q means little. Q is 2.85783 for ²H, −25.58 for ¹⁷O, 772 for ¹¹⁵In, 107 for ⁷¹Ga and 122 for ⁶⁷Zn, in mb (Pyykkö, Mol. Phys. 116, 1328, 2018), the last good to 8%. The cores are frozen, so their polarisation is left out. The atoms described are any H, any hydroxyl's O, the nearest metal to any H on metal and, where electrons are trapped, the nearby metal or pair of metals whose spheres gain most s electrons in r²SCAN. Beside an H, those must also match the metals that hold the electrons in our DFT code. If that leaves no O or no metal, the most changed one is added, which is that within 4 Å whose 1s level the defect moves most, up or down. In, Ga and Zn count as bonded to O within 2.65, 2.35 and 2.5 Å, and to H within 2.45, 2.2 and 2.25, and H to O within 1.3.", "film's_making": "The film is modelled by 8 cubic, periodic and stoichiometric cells of 168 atoms, with no surface and no hydrogen of their own. A learned potential cooled each from a melt, at 270 K/ps from 1,900 to 700 K, at no pressure. r²SCAN relaxed the cells to zero pressure, though a cube keeps a shear stress of about 1 GPa, and aged them: it put a vacancy (neutral, and +2) or a proton at each O, or a hydride beside each metal atom, relaxed, undid that and relaxed again, and kept any form that was over 0.04 eV lower with no O–O or metal–metal bond. A wider search can still find lower ones. A sputtered or ALD film isn't made so, and its structure may differ.", "known_errors": "Against PySCF's r²SCAN with all electrons in 11 small molecules, the gradients at In, Ga and Zn were on average 10 to 12% too small with the usual potentials, and 2 to 4% with semicore ones, which free the next s and p shells. With either they were about 4% too small at O, and 3% too large at H. In four cells of amorphous InGaZnO₄, semicore potentials raised In's by 10%, Ga's by 9% and Zn's by 4%. No value here is corrected for that. In five defects' cells with the usual potentials, a cutoff of 600 eV or four k-points moved an element's in r²SCAN by under 1% on average. No larger cell was tried, and no second code has repeated a film.", "lab_check": "Against seven measured couplings of Zn, Ga and O in crystalline oxides and hydroxides, r²SCAN's median miss was 20%, which misses our bar of 15%, LAK's 20% and HSE06's 18%. r²SCAN's were 20 to 26% too small at three Ga, 43% at the one Zn, and up to 17% too large at three O. With semicore potentials, which we tried afterwards, its median miss was 18%. We found none at In or H, or in a film.", "series": "Quadrupole couplings: single H atoms in oxygen vacancies in amorphous InGaZnO₄ (cooled at 270 K/ps)", "cell": {"name": "cell 6, site 118", "atoms_with_no_defect": "In24 Ga24 Zn24 O96", "side_Å": 12.91, "film's_density_g/cm³": 5.75}, "charge": "+1", "hydrogen_is": "H on metal", "metals_about_the_vacant_site_in_the_perfect_film": "InZn3", "atoms_within_4_Å_of_the_defect_or_described_below,_by_their_numbers_in_this_cell,_xyz_in_Å": "the vacant site: 3.01 -0.82 -3.34; H 167: 0.00 0.00 0.00; Ga 27: 1.34 0.05 -0.73; Zn 70: 3.37 -1.90 -1.81; O 82: 1.00 -0.34 -2.53; Zn 61: 1.35 0.37 -4.29; O 79: 2.63 -3.04 -3.20; O 114: 2.90 0.26 -5.35; Ga 31: -2.42 -0.11 0.73; O 106: 1.49 -0.60 2.02; In 10: 4.35 -1.20 -5.53; O 144: -1.87 1.60 0.92; O 159: -2.28 -0.93 -1.00; O 72: -1.63 -1.54 1.55; O 126: 2.10 1.75 -0.86; Zn 66: 1.56 -2.84 -4.88; O 75: 5.30 -2.48 -4.20; O 90: 2.93 -0.86 -0.32; O 112: 0.28 -1.49 -4.82; O 119: 5.83 -0.06 -1.98; O 92: -0.20 -2.84 -1.50; O 84: 5.76 0.28 -4.87; In 19: -0.75 -1.42 -2.92; In 18: -1.71 -2.88 -0.08; In 21: -0.10 -1.51 2.99; O 147: -0.40 1.22 3.13; Ga 40: 5.76 1.19 -3.30; O 127: 3.08 -2.85 -6.09; In 20: 1.80 1.28 2.71; O 88: 4.87 -2.95 -1.28; Zn 63: -2.55 2.31 -0.75; O 163: -1.17 2.62 -2.16; O 137: 4.66 2.41 -2.42; In 17: 0.96 2.97 -2.07; In 23: 4.07 -4.27 -4.37; In 5: 6.43 -2.05 -2.38; In 6: 2.87 -2.08 1.49; O 146: 0.80 2.25 -4.09; In 16: 1.24 -4.11 -2.05", "about_this_form": ["The film doesn't go back once this defect is undone, so its changes include a lasting rearrangement."], "nuclei": [{"nucleus": "²H of atom 167", "is": "an H on metal", "neighbours_(and_how_many_O_each_metal_has)": "Ga at 1.53 Å (3 O); nearest O at 2.58 and 2.63 Å", "C_Q_MHz": {"r²SCAN": 0.089, "LAK": 0.094, "HSE06": 0.09}, "η": {"r²SCAN": 0.01, "LAK": 0.02, "HSE06": 0.01}}, {"nucleus": "¹⁷O of atom 106", "is": "the most changed O within 4 Å", "neighbours_(and_how_many_O_each_metal_has)": "In at 2.03 Å (5 O), In at 2.07 Å (5 O), In at 2.10 Å (6 O)", "from_the_defect_Å": 2.58, "in_the_perfect_film": "Ga at 1.91 Å (4 O), In at 2.17 Å (6 O), In at 2.20 Å (5 O), In at 2.27 Å (6 O)", "moved_from_there_Å": 0.49, "in_the_perfect_film_in_r²SCAN": {"C_Q_MHz": -2.69, "η": 0.9}, "C_Q_MHz": {"r²SCAN": 5.12, "LAK": 4.75, "HSE06": 5.35}, "η": {"r²SCAN": 0.31, "LAK": 0.32, "HSE06": 0.31}}, {"nucleus": "⁷¹Ga of atom 27", "is": "the nearest metal to an H on metal", "neighbours": "O at 1.87, 1.87 and 1.87 Å; H at 1.53 Å; nearest metal Zn at 3.02 Å", "from_the_defect_Å": 1.53, "in_the_perfect_film": "O at 1.82, 1.85, 1.90 and 1.91 Å; nearest metal In at 3.04 Å", "moved_from_there_Å": 0.54, "in_the_perfect_film_in_r²SCAN": {"C_Q_MHz": -24.5, "η": 0.27}, "C_Q_MHz": {"r²SCAN": -29.2, "LAK": -29.0, "HSE06": -30.0}, "η": {"r²SCAN": 0.16, "LAK": 0.16, "HSE06": 0.16}}], "other_atoms_within_4_Å": {"columns": "the atom (and its neighbours), its distance from the defect in Å, C_Q in MHz in the perfect film in r²SCAN, the same here in r²SCAN, LAK and HSE06, and η here in r²SCAN", "rows": ["Zn 70 (3 O, was 4 O) 1.91 24.9 50.4 51.2 50.8 0.34", "O 82 (InGaZn, was In2Ga) 2.22 -4.88 3.84 3.60 4.06 0.36", "Zn 61 (5 O, was 3 O) 2.26 48.5 28.1 28.8 28.6 0.57", "O 79 (In2Zn2, was In3Zn) 2.26 4.07 2.66 2.56 2.77 0.84", "O 114 (In2Zn) 2.28 3.11 5.75 5.20 6.05 0.37", "Ga 31 (4 O) 2.54 18.4 -18.0 -18.0 -18.8 0.95", "In 10 (5 O, was 6 O) 2.60 263 205 203 216 0.63", "O 144 (Ga2Zn) 2.63 4.17 5.95 5.63 6.10 0.45", "O 159 (In2Ga2) 2.66 3.53 3.87 3.58 4.07 0.47", "O 72 (In2Ga) 2.72 5.46 5.39 5.02 5.61 0.18", "O 126 (In2Ga, was In3Ga) 2.87 2.21 5.49 5.06 5.79 0.49", "Zn 66 (4 O) 2.93 -14.8 24.0 24.4 24.5 0.91", "O 75 (In3Zn) 2.96 -1.91 -2.05 -1.84 -2.23 0.64", "O 90 (InGaZn, was In2GaZn) 3.02 2.10 2.93 2.71 3.06 0.61", "O 112 (InGaZn2) 3.18 -3.21 2.64 2.49 2.76 0.75", "O 119 (In2Ga, was In2GaZn) 3.22 2.99 2.51 2.29 2.65 0.59", "O 92 (In3) 3.22 4.62 5.50 5.04 5.79 0.56", "O 84 (InGa2) 3.33 5.27 4.93 4.58 5.13 0.73", "In 19 (6 O) 3.33 275 277 274 290 0.33", "In 18 (5 O) 3.35 214 -157 -154 -165 0.89", "In 21 (5 O) 3.35 175 294 291 310 0.29", "O 147 (In2Ga) 3.38 1.54 2.25 1.99 2.48 0.73", "Ga 40 (4 O) 3.40 31.4 32.1 32.0 33.2 0.26", "O 127 (In3Zn) 3.43 -3.19 3.06 2.81 3.23 0.27", "In 20 (5 O, was 6 O) 3.49 225 353 347 374 0.54", "O 88 (In2Zn2) 3.50 3.43 4.85 4.51 5.10 0.72", "Zn 63 (4 O) 3.52 18.5 -9.1 -9.1 -9.4 0.29", "O 163 (In2Zn2) 3.59 -2.41 -1.95 -1.82 -2.07 0.39", "O 137 (In2Ga) 3.74 4.37 4.31 3.94 4.56 0.57", "In 17 (5 O) 3.75 -283 -193 -190 -204 0.66", "In 23 (6 O) 3.76 180 -202 -201 -215 0.99", "In 5 (6 O) 3.76 -106 -99 -97 -104 0.29", "In 6 (6 O) 3.85 214 253 249 267 0.46", "O 146 (In3Zn) 3.85 2.39 1.54 1.42 1.62 0.38", "In 16 (5 O, was 4 O) 3.96 217 -316 -315 -334 0.72"]}, "run_times": ["r²SCAN ground state, with core levels and field gradients, in VASP, 2 runs (168 atoms): 670 to 747 s each on 16 vCPUs (AMD EPYC, Intel Xeon).", "LAK ground state, with core levels and field gradients, in VASP (168 atoms): 729 s on 16 vCPUs (Intel Xeon).", "HSE06 ground state, with core levels and field gradients, in VASP (168 atoms): 2,835 s on 16 vCPUs (Intel Xeon)."]}